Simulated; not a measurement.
{"formula": "Ca3Al2Sn4", "space_group": "C2/m", "property": "Mössbauer parameters", "of": {"nucleus": "119Sn"}, "method": {"name": "r²SCAN", "program": "dft", "known_error": "In our tests its isomer shifts missed 27 measured ones by 0.12 mm/s on average, and its splittings were typically a quarter off, and too large for tin(II)."}, "notes": ["The parameters are for atoms at rest. Velocities are for the γ ray of 23.87 keV. The splitting has the sign of eQVzz, for the excited level's tabulated quadrupole moment Q of −132 mb (Stone, IAEA, INDC(NDS)-0833, 2021). A site's number counts its element's sites in the structure's order.", "The isomer shift is against CaSnO₃ or SnO₂, from the density at the nucleus by a straight line that is fitted to the measured shifts of 27 sites. How well it ranks similar crystals hasn't been tested.", "Spin–orbit coupling is left out, which can move the gradients at and beside Sn. In our tests it moved some heavy elements' by next to nothing, and Bi's in Bi₂Se₃ by over half."], "structure": {"cell": {"a": 12.812, "b": 4.399, "c": 9.243, "beta": 110.82}, "sites": [["Ca", "2a", 0, 0, 0], ["Ca", "4i", 0.3833, 0, 0.3115], ["Al", "4i", 0.2917, 0, 0.639], ["Sn", "4i", 0.0895, 0, 0.3838], ["Sn", "4i", 0.2985, 0, 0.9422]], "relaxed_in": "r²SCAN", "starting_structure": "a calculated one from the Alexandria database"}, "values": {"sites": {"Sn1": {"isomer_shift_mm_per_s": 1.96, "quadrupole_splitting_mm_per_s": -0.5, "Vzz_1e21_V_per_m2": 5.99, "asymmetry": 0.06, "Vzz_axis": "at 61° to its shortest bond (to Al)"}, "Sn2": {"isomer_shift_mm_per_s": 2.01, "quadrupole_splitting_mm_per_s": 1.31, "Vzz_1e21_V_per_m2": -15.8, "asymmetry": 0.1, "Vzz_axis": "at 56° to its shortest bond (to Al)"}}, "mean_isomer_shift_mm_per_s": 1.99}, "ground_state": {"method": "r²SCAN", "program": "dft", "energy_above_hull_meV_per_atom": 40, "magnetic_order": "none"}, "notes_on_the_results": {"notes": ["By Löwdin's projections, Sn1's valence shell holds 1.36 s and 3.15 p electrons, of which the p orbital along the axis of Vzz holds 1.03 electrons, and the two across it 1.06 each on average; Sn2's valence shell holds 1.38 s and 3.02 p electrons, of which the p orbital along the axis of Vzz holds 1.21 electrons, and the two across it 0.91 each on average. These counts move charge from anions to cations, so they compare only between sites with like neighbours, and to about 0.03 electron. In our tests such counts followed large changes of a gradient, but not always those of about 10%. In a few test crystals an s electron was worth about +3.6 mm/s of shift, and a p electron −0.4."]}, "run_times": {"this_property": ["r²SCAN single point with electric field gradients, 2 runs (9 atoms): 17 s (875 k-points) and 33 s (1,920 k-points) on 16 vCPUs (AMD EPYC).", "r²SCAN single point (9 atoms, 400 k-points): 13 s on 16 vCPUs (AMD EPYC).", "Together these used 17 vCPU-minutes."]}}